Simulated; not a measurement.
{"molecule": "SiMe4", "what": "How tetramethylsilane ionises, takes up an electron and breaks into ions, in the gas", "formula": "C4H12Si", "ligands": {"Me": "methyl"}, "about": "Each species is calculated as one molecule in vacuum, in its lowest form found. Molecules are chosen to fill series, and some have never been made.", "series": ["The ions of MMe4, in the gas", "The ions of SiMe3X, in the gas", "The ions of SiX4, in the gas", "The ions of SiH₄₋ₙMeₙ, in the gas", "The ions of SiMeₙ, in the gas", "The ions of SiMe₄₋ₙEtₙ, in the gas", "The ions of SiMe₄₋ₙ(iPr)ₙ, in the gas", "The ions of SiMe₄₋ₙ(CF3)ₙ, in the gas", "The ions of SiMe₄₋ₙ(vinyl)ₙ, in the gas", "The ions of SiMe₄₋ₙFₙ, in the gas", "The ions of SiMe₄₋ₙClₙ, in the gas", "The ions of SiMe₄₋ₙBrₙ, in the gas", "The ions of SiMe₄₋ₙIₙ, in the gas", "The ions of SiMe₄₋ₙ(NCO)ₙ, in the gas", "The ions of SiMe₄₋ₙ(NH2)ₙ, in the gas", "The ions of SiMe₄₋ₙ(NMe2)ₙ, in the gas", "The ions of SiMe₄₋ₙ(OH)ₙ, in the gas", "The ions of SiMe₄₋ₙ(OMe)ₙ, in the gas", "The ions of SiMe₄₋ₙ(OEt)ₙ, in the gas", "The ions of SiMe₄₋ₙ(SH)ₙ, in the gas", "Ions by the loss of Me from MMe4, in the gas", "Ions by the loss of Me from SiMe3X, in the gas", "Ions by the loss of X from SiMe3X, in the gas", "Ions by the loss of X from SiX4, in the gas", "Ions by the loss of Me from SiH₄₋ₙMeₙ, in the gas", "Ions by the loss of Me from SiMeₙ, in the gas", "Ions by the loss of Me from SiMe₄₋ₙFₙ, in the gas", "Ions by the loss of Me from SiMe₄₋ₙClₙ, in the gas", "Ions by the loss of Me from SiMe₄₋ₙBrₙ, in the gas", "Ions by the loss of Me from SiMe₄₋ₙIₙ, in the gas", "Ions by the loss of Me from SiMe₄₋ₙ(NH2)ₙ, in the gas", "Ions by the loss of Me from SiMe₄₋ₙ(NMe2)ₙ, in the gas", "Ions by the loss of Me from SiMe₄₋ₙ(OH)ₙ, in the gas", "Ions by the loss of Me from SiMe₄₋ₙ(OMe)ₙ, in the gas", "Ions by the loss of Me from SiMe₄₋ₙ(OEt)ₙ, in the gas"], "method": {"program": "PySCF 2.15.1, with density fitting. Our own code converges most of its orbitals, by direct minimisation, moves the atoms, and does some of its sums in a faster order.", "structures": "Relaxed in ωB97X-D3(BJ) and def2-TZVP (def2-SVP on C and H past 12 atoms), with core potentials beyond Kr, and with diffuse s and p functions for an anion. Differences of its forces gave the harmonic vibrations. Hirshfeld's charges and spins rest on spherical, spin-restricted Hartree–Fock atoms in their ground configurations, with fractional fillings.", "search": "A neutral's shapes, conformers and spins were searched with the learned potential OrbMol-v2, and then with DFT. Each ion was relaxed in its likely spins, first in def2-SVP, from the neutral's structure, from forms that the potential proposed and, with up to 8 atoms, from stretched and bent ones. It's the lowest form that any start reached, even if its bonds changed. Other isomers weren't searched for, and may lie lower.", "energies": "Differences of single points on those structures, with all electrons and scalar relativity (X2C), in x2c-TZVPPall with diffuse s, p and d functions (on H, x2c-TZVPall with a diffuse s). Each electronic state is the lowest found in ωB97X-D3(BJ), and the other methods start from it. Open shells are unrestricted, and so is a singlet where that was found to lower it. The main method is ωB97M-V, whose VV10 term is added after convergence, and B2GP-PLYP is a double hybrid. Each species has the spin that is lowest in ωB97M-V, unless all three other functionals put another lower. PBE0, and r²SCAN more so, tend to spread a hole or an extra electron too widely, which makes such ions too stable. An anion counts only if it holds its electron, in ωB97M-V and at its own structure, since the energy of one that doesn't depends on the basis.", "CCSD(T)": "On BHandHLYP's determinant of the same state, in x2c-QZVPPall with diffuse s to f functions (on H, x2c-TZVPPall with diffuse s and p). The empty orbitals are cut to the natural ones with fillings over about 10⁻⁴, and MP2 adds the rest. The valence is correlated, with the outer core of groups 1 to 12 and the filled d shell of groups 13 and 14. It isn't extrapolated to a complete basis.", "shared_terms": "Every method's value includes the same spin–orbit shift, from two-component X2C with Boettger's screening, in a split-valence basis, with 30% exact and 70% non-collinear Slater exchange, whose spin part is scaled where a transition metal's spin would otherwise change. In tests that scaling itself lowered a state by up to 0.14 eV (2% of an ionisation energy), and which states had it isn't recorded. The shift can also miss much of a degenerate level's lowering, which matters most in small radicals of heavy metals. Adiabatic values and thresholds are for 0 K, with the same unscaled zero-point energies. Vertical ones have none. An affinity is positive where the anion lies below the neutral.", "neutrals_whose_search_was_refined_in_PBE0-D3(BJ)_in_dft": ["SiMe4", "SiMe3", "CH3"]}, "checks_against_measurements": ["On 58 measured vertical ionisation energies of main-group molecules (all closed-shell, and mostly halides, hydrides and organics), ωB97M-V is off by a mean of 0.14 eV (1.3%), which passes the limit of 3% that was set beforehand, as do its trends. It had no case like this one, so this counts as unchecked.", "On 34 measured adiabatic ionisation energies of main-group molecules (mostly small hydrides, halides and alkyls, and none of Ga, In, Sn or Zn), ωB97M-V is off by a mean of 0.16 eV (1.6%), which passes the limit of 3% that was set beforehand, as do its trends. It had no case like this one, so this counts as unchecked.", "On 16 measured thresholds of dissociative ionisation (of halomethanes, three hydrides and three carbonyls), ωB97M-V is off by a mean of 0.25 eV (2.1%), which passes the limit of 3% that was set beforehand, as do its trends. It had no case like this one, so this counts as unchecked.", "Vertical affinities and the other thresholds have no check of their own."], "check_of_the_search": "120 of these molecules, of up to 25 atoms, were drawn at random and calculated again from other starts, with twice the search. Of 63 main-group ones, 59 kept their ionisation energies and adiabatic affinity within 0.05 eV (about 0.5% of an ionisation energy), and in 1 a value changed by over 0.2 eV or only one search found the ion. Of 57 with a transition metal, 54 kept their ionisation energies and adiabatic affinity within 0.05 eV (about 0.5% of an ionisation energy), and in none a value changed by over 0.2 eV or only one search found the ion.", "check_in_a_second_code": "Psi4 1.11 repeated ωB97M-V's single points for 56 small molecules drawn at random, from its own first guess and with no search for the electronic state. Of 99 adiabatic ionisation energies and affinities, 88 agree within 0.02 eV (about 0.2% of an ionisation energy, or 1% of an affinity), and 9 differ by over 0.1 eV. In 8 of those Psi4's total energies are the higher, as they would be if it stopped in a higher state. The median difference is 0.3 meV. ", "ionisation": {"vertical_ionisation_energy": {"eV": {"ωB97M-V": 10.4, "PBE0-D3(BJ)": 10.12, "r²SCAN-D4": 9.9, "B2GP-PLYP-D3(BJ)": 10.42, "CCSD(T)": 10.64}, "agreement": "They agree on its sign, and span 0.74 eV (7% of ωB97M-V's).", "of_which_eV": {"spin–orbit": -0.01}}, "adiabatic_ionisation_energy": {"eV": {"ωB97M-V": 9.32, "PBE0-D3(BJ)": 9.18, "r²SCAN-D4": 9.07, "B2GP-PLYP-D3(BJ)": 9.29, "CCSD(T)": 9.43}, "agreement": "They agree on its sign, and span 0.36 eV (4% of ωB97M-V's).", "of_which_eV": {"zero-point": -0.09, "spin–orbit": 0.0}}, "the_ion's_relaxation_from_the_neutral's_structure_in_ωB97M-V_eV": -1.0, "the_orbital_that_is_emptied_in_ωB97M-V": {"percent_on": {"C 2p": 68, "Si 3p": 16, "H 1s": 11}, "rms_radius_Å": 2.0, "without_that_electron_it_is_a": "doublet"}}, "attachment": {"notes": ["At the neutral's structure, SiMe4⁻ isn't bound in these calculations, so no vertical affinity is given.", "No form of SiMe4⁻ was found that holds its electron and lies less than 1 eV above SiMe4, in ωB97X-D3(BJ) and without zero-point energy."]}, "breaking": {"a_threshold_is": "The least energy that an electron has to bring, for two parts at rest in their lowest forms. An ion can appear later than that, since no barrier or rate of breaking is calculated, and attachment happens only at the molecule's resonances, which aren't calculated either. A negative threshold means that the step gives out energy. To break a bond into neutrals or an ion pair, an electron usually has to excite the molecule first, which can take several eV more than the energy given. Only the breaks that are listed were calculated, and another, such as one within a ligand or the loss of H2 or HX, may need less.", "breaks": [{"parts": [{"species": "SiMe3", "name": "trimethylsilyl radical", "spins": {"SiMe3": "doublet", "SiMe3⁺": "singlet", "SiMe3⁻": "singlet"}, "in_ωB97M-V_eV": {"adiabatic ionisation energy": 6.05, "adiabatic electron affinity": 0.92}}, {"species": "CH3", "name": "methyl radical", "spins": {"CH3": "doublet", "CH3⁺": "singlet", "CH3⁻": "singlet"}, "in_ωB97M-V_eV": {"adiabatic ionisation energy": 9.74, "adiabatic electron affinity": 0.05}}], "thresholds": [{"bond dissociation energy at 0 K": "SiMe4 → SiMe3 + CH3", "eV": {"ωB97M-V": 4.03, "PBE0-D3(BJ)": 3.79, "r²SCAN-D4": 3.62, "B2GP-PLYP-D3(BJ)": 3.85, "CCSD(T)": 3.93}, "agreement": "They agree on its sign, and span 0.41 eV (10% of ωB97M-V's).", "of_which_eV": {"zero-point": -0.21, "spin–orbit": 0.0}}, {"dissociative ionisation": "e⁻ + SiMe4 → SiMe3⁺ + CH3 + 2 e⁻", "eV": {"ωB97M-V": 10.07, "PBE0-D3(BJ)": 10.03, "r²SCAN-D4": 9.92, "B2GP-PLYP-D3(BJ)": 10.01, "CCSD(T)": 10.19}, "agreement": "They agree on its sign, and span 0.27 eV (3% of ωB97M-V's).", "of_which_eV": {"zero-point": -0.23, "spin–orbit": 0.0}, "dissociation_energy_of_SiMe4⁺_into_these_in_ωB97M-V_eV": 0.75}, {"dissociative ionisation": "e⁻ + SiMe4 → SiMe3 + CH3⁺ + 2 e⁻", "eV": {"ωB97M-V": 13.76, "PBE0-D3(BJ)": 13.78, "r²SCAN-D4": 13.77, "B2GP-PLYP-D3(BJ)": 13.63, "CCSD(T)": 13.74}, "agreement": "They agree on its sign, and span 0.15 eV (1% of ωB97M-V's).", "of_which_eV": {"zero-point": -0.17, "spin–orbit": 0.0}, "dissociation_energy_of_SiMe4⁺_into_these_in_ωB97M-V_eV": 4.44}, {"dissociative attachment": "e⁻ + SiMe4 → SiMe3⁻ + CH3", "eV": {"ωB97M-V": 3.1, "PBE0-D3(BJ)": 3.07, "r²SCAN-D4": 2.94, "B2GP-PLYP-D3(BJ)": 3.08, "CCSD(T)": 3.02}, "agreement": "They agree on its sign, and span 0.16 eV (5% of ωB97M-V's).", "of_which_eV": {"zero-point": -0.27, "spin–orbit": 0.0}}, {"dissociative attachment": "e⁻ + SiMe4 → SiMe3 + CH3⁻", "eV": {"ωB97M-V": 3.97, "PBE0-D3(BJ)": 3.86, "r²SCAN-D4": 3.75, "B2GP-PLYP-D3(BJ)": 3.9, "CCSD(T)": 3.88}, "agreement": "They agree on its sign, and span 0.22 eV (6% of ωB97M-V's).", "of_which_eV": {"zero-point": -0.25, "spin–orbit": 0.0}}, {"ion pair": "e⁻ + SiMe4 → SiMe3⁺ + CH3⁻ + e⁻", "eV": {"ωB97M-V": 10.02, "PBE0-D3(BJ)": 10.1, "r²SCAN-D4": 10.05, "B2GP-PLYP-D3(BJ)": 10.06, "CCSD(T)": 10.14}, "agreement": "They agree on its sign, and span 0.12 eV (1% of ωB97M-V's).", "of_which_eV": {"zero-point": -0.26, "spin–orbit": 0.0}}]}], "notes": ["In ωB97M-V the lowest dissociative ionisation here is e⁻ + SiMe4 → SiMe3⁺ + CH3 + 2 e⁻, at 10.07 eV. It's the lowest in the other methods too.", "In ωB97M-V the lowest dissociative attachment here is e⁻ + SiMe4 → SiMe3⁻ + CH3, at 3.10 eV. It's the lowest in the other methods too."]}, "structures": [{"species": "SiMe4", "spin": "singlet", "in_ωB97X-D3(BJ)": {"parts": [{"part": "Si", "count": 1, "Hirshfeld_charge_e": 0.39}, {"part": "Me", "count": 4, "distances_Å": {"Si–C": 1.875}, "Hirshfeld_charge_e": -0.1}], "angles_degrees": {"C–Si–C": [109]}, "zero_point_energy_eV": 4.03, "atoms_Å": "Si 0.000 0.000 0.000; C -0.855 -1.315 1.027; H -1.879 -1.500 0.663; H -0.923 -1.011 2.085; H -0.305 -2.270 0.986; C -0.970 1.601 0.102; H -1.040 1.958 1.143; H -0.490 2.395 -0.494; H -1.996 1.469 -0.278; C 1.734 0.277 0.657; H 1.712 0.610 1.708; H 2.262 1.047 0.071; H 2.329 -0.650 0.609; C 0.090 -0.563 -1.786; H -0.917 -0.734 -2.200; H 0.656 -1.505 -1.877; H 0.590 0.192 -2.415"}}, {"species": "SiMe4⁺", "spin": "doublet", "⟨S²⟩_in_ωB97M-V": 0.75, "starts_relaxed": {"by the learned potential": 18, "by DFT": 2}, "in_ωB97X-D3(BJ)": {"parts": [{"part": "Si", "count": 1, "Hirshfeld_charge_e": 0.53, "Hirshfeld_spin": 0.17}, {"part": "Me", "count": 3, "distances_Å": {"Si–C": 1.837}, "Hirshfeld_charge_e": 0.05, "Hirshfeld_spin": 0.04}, {"part": "Me", "count": 1, "distances_Å": {"Si–C": 2.253}, "Hirshfeld_charge_e": 0.33, "Hirshfeld_spin": 0.69}], "angles_degrees": {"C–Si–C": [99, 118]}, "zero_point_energy_eV": 3.94, "atoms_Å": "Si 0.000 0.000 0.000; C -1.055 -1.047 1.079; H -2.074 -1.170 0.682; H -1.102 -0.675 2.113; H -0.588 -2.050 1.109; C -1.166 1.924 0.123; H -1.103 2.079 1.207; H -0.527 2.538 -0.522; H -2.114 1.560 -0.289; C 1.600 0.587 0.687; H 1.511 0.935 1.726; H 2.061 1.372 0.070; H 2.287 -0.281 0.686; C -0.095 -0.281 -1.813; H -1.128 -0.417 -2.165; H 0.452 -1.219 -2.022; H 0.391 0.519 -2.390"}}], "run_times": ["ωB97X-D3(BJ) relaxations of a neutral species, with its vibrations, and its single points in four functionals and with spin–orbit coupling, and its ions at that structure, its Hartree–Fock orbitals and its dipole in small fields, in PySCF, 3 runs (4 to 17 atoms): 35 to 598 s each on 4 vCPUs (AMD EPYC).", "CCSD(T) in a quadruple-zeta basis, in PySCF, 6 runs (13 to 17 atoms): 74 to 1,099 s each on 8 vCPUs (AMD EPYC).", "search over the ions' shapes, conformers and spins, with the learned potential OrbMol-v2, 3 runs (4 to 17 atoms): 24 to 48 s each on 4 vCPUs (AMD EPYC).", "ωB97X-D3(BJ) relaxations of a cation, with its vibrations, and its single points in four functionals and with spin–orbit coupling, in PySCF, 3 runs (4 to 17 atoms): 17 to 1,017 s each on 4 vCPUs (AMD EPYC).", "ωB97X-D3(BJ) relaxations of an anion, in PySCF (17 atoms): 57 s on 4 vCPUs (Intel Xeon).", "ωB97X-D3(BJ) relaxations of an anion, with its vibrations, and its single points in four functionals and with spin–orbit coupling, in PySCF, 2 runs (4 to 13 atoms): 29 to 260 s each on 4 vCPUs (AMD EPYC).", "CCSD(T) in a quadruple-zeta basis, in PySCF, 3 runs (4 atoms): 9 to 14 s each on 4 vCPUs (AMD EPYC)."]}